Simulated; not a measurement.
{"title": "On fluorinated bixbyite In₂O₃(111), with 3.4 F per nm², one In atom takes 2 tfac in exchange for the surface's halide", "sort": "ligand exchange", "process": "A model of a step in thermal atomic layer etching. Materials and reagents are varied systematically, so this pair needn't be a known or workable etch.", "surface": "fluorinated bixbyite In₂O₃(111), with 3.4 F per nm². The reacting atom is one of the top In atoms, chosen for its bonds to F. It starts with 3 O and 3 F as neighbours, of which no F is terminal.", "notation": "Each energy is that of its equation's right side less the left, so it's negative where energy is released. What isn't in square brackets is a gas. tfac is trifluoroacetylacetonate.", "series": [{"series": "On fluorides and fluorinated surfaces, a metal atom takes 2 tfac in exchange for the surface's halide", "what_changes": "the surface", "here": "fluorinated bixbyite In₂O₃(111), with 3.4 F per nm²"}, {"series": "On fluorinated bixbyite In₂O₃(111), with 3.4 F per nm², one In atom takes 2 of an anionic ligand in exchange for the surface's halide", "what_changes": "the ligand", "here": "tfac"}, {"series": "On fluorinated bixbyite In₂O₃(111), with 3.4 F per nm², one In atom takes one tfac after another", "what_changes": "their number", "here": 2}], "method": {"slab": "The slab was cut from the bulk crystal, with 3 trilayers, of which the lowest is held. Some of the top layer's O were each exchanged for two F, at places that were sought with the learned potential PET-MAD and ranked in r²SCAN+rVV10. Its back has the same ending, which is held too. For this record DFT relaxed all but the 43 held atoms of the slab's 126 (In₄₈O₆₆F₁₂), in a periodic cell of 14.32 by 14.32 Å at 120° (1.78 nm²) that is 27.5 Å high.", "dft": "Plane-wave PAW DFT in our DFT code, with a cutoff of 570 eV (around which the plane waves fade out), a 2×2 mesh of k-points shifted from Γ by 0.5 and 0.5 of a step, Gaussian smearing of 0.02 eV and a dipole correction. Each gas is one molecule in a box, at the same cutoff. Structures were converged on r²SCAN+rVV10's own forces, to 0.03 eV/Å unless a doubt says otherwise, by our optimiser, in which a learned potential only chooses the next point. Each energy is then a single point with a search for lower electronic states, magnetic ones included. The values in HSE06-D3(BJ), rev-vdW-DF2, RPBE and ωB97M-V are such single points on r²SCAN+rVV10's structures, and not those methods' own minima or saddles. RPBE has no dispersion term, so can put a state that dispersion binds, as it does a large adsorbed molecule, far too high.", "search": "Each changed surface was searched with the potential PET-MAD-S 1.6, learned from r²SCAN without spin, with D3(BJ) added, in 288 to 576 relaxations from random starts, short hot dynamics, ligands placed anew and hops of anions. Only forms in which every ligand is whole and bonded to the reacting atom, and no other metal atom has moved by over 1.6 Å, were counted. Those counts include a deeper search, from new starts and with more moves of anions, for the surface with 2 tfac on its In atom and 2 F fewer and the surface without its In atom and 3 F. For the surface with 2 tfac on its In atom and 2 F fewer, DFT also relaxed a form that was found from another start. The vacancy was also searched without the limit on moves, which gained 0.1 eV at most. Molecules' shapes and spins were searched with the learned potential OrbMol-v2. DFT relaxed the lowest one or few of each, and its own lowest is given. A lower form may exist."}, "known_errors": ["This sort missed our check against the temperatures at which chlorosilanes and TiCl₄ begin to etch fluoride powders, which tests only an order. Over 17 cases, the energy of an atom's whole removal from one flat face in r²SCAN+rVV10 put 28 of 38 like pairs (74%) in the measured order, where the mark was 75% and chance gives 50%. Those cases rest on seven slabs, and no other ligand or sort of surface was tested.", "A search with twice the effort and another seed led DFT to a form of one of the changed surfaces over 0.1 eV lower in 11 of 46 repeated cases (by up to 1.33 eV). Those repeats were made without any deeper search. On halides, slabs with 1.5 to 2.1 times the atoms changed 12 cases' energies by 0.076 eV on average (2.1% of their mean size), and by at most 0.22. VASP, on the same structures and where it found the same total moments, changed 26 cases' energies by 0.035 eV on average (1.3% of their mean size), and by at most 0.18. A finer k-mesh changed 24 cases' energies by 0.007 eV on average (0.2% of their mean size), and by at most 0.08.", "With two or more ligands on the atom, one search alone can miss a far lower form. ", "Molecules and crystals passed our check of the changes between like cases, against measured or tabulated enthalpies, which include the vibrations that these energies lack. r²SCAN+rVV10's mean errors, with their shares of the enthalpies' mean size, were 0.17 eV (5%) for 19 sublimations of halides, 0.10 eV (9%) for 13 gaseous dimers and adducts, 0.31 eV (33%) for 9 gas reactions that each exchange two to four F for Cl (half of it from InF₃ alone) and 0.33 eV (35%) for 4 reactions that form gaseous acetylacetonates. In the first two groups its values mostly lie above the enthalpies. On r²SCAN+rVV10's structures the four shares were 4, 8, 50 and 52% in HSE06-D3(BJ); 11, 10, 39 and 46% in rev-vdW-DF2; 43, 42, 41 and 53% in RPBE; 4, 5, 35 and 24% in ωB97M-V.", "Energies are electronic ones, extrapolated to no smearing, with no zero-point, thermal or entropy terms and no spin–orbit coupling. They hold for this slab and coverage, and the slab's size wasn't varied for this case.", "These are differences between minima. No barrier was calculated, nor any decomposition of the ligands, and each gas is the one written molecule, though some would condense or form larger ones."], "values": [{"quantity": "energy to take up the last ligand from its acid", "definition": "[the surface with 1 tfac on its In atom and 1 F fewer] + Htfac → [the surface with 2 tfac on its In atom and 2 F fewer] + HF", "eV": {"r²SCAN+rVV10": 0.26, "HSE06-D3(BJ)": 0.21, "RPBE": 1.82, "ωB97M-V": 0.14}}, {"quantity": "energy for the atom to leave with its ligands", "definition": "[the surface with 2 tfac on its In atom and 2 F fewer] → [the surface without its In atom and 3 F] + InF(tfac)₂", "eV": {"r²SCAN+rVV10": 5.34, "HSE06-D3(BJ)": 5.01, "rev-vdW-DF2": 4.05, "ωB97M-V": 5.49}}, {"quantity": "energy for the atom to leave as its plain halide", "definition": "[the starting surface] → [the surface without its In atom and 3 F] + InF₃", "eV": {"r²SCAN+rVV10": 6.65, "HSE06-D3(BJ)": 6.17, "rev-vdW-DF2": 5.54, "RPBE": 3.88, "ωB97M-V": 6.68}, "agreement": "The 4 methods with dispersion agree on the sign, and span 1.14 eV, or 17% of r²SCAN+rVV10's value. RPBE, without dispersion, has the same sign as r²SCAN+rVV10."}, {"quantity": "energy of the whole removal from this site", "definition": "[the starting surface] + 2 Htfac → [the surface without its In atom and 3 F] + InF(tfac)₂ + 2 HF", "eV": {"r²SCAN+rVV10": 5.33, "HSE06-D3(BJ)": 4.9, "rev-vdW-DF2": 4.54, "RPBE": 3.24, "ωB97M-V": 5.28}, "agreement": "The 4 methods with dispersion agree on the sign, and span 0.79 eV, or 15% of r²SCAN+rVV10's value. RPBE, without dispersion, has the same sign as r²SCAN+rVV10."}], "notes": ["In the search for the surface with 1 tfac on its In atom and 1 F fewer, the learned potential met a form 0.15 eV below its own lowest, in which a ligand was no longer bonded to the reacting atom, and which DFT didn't calculate. That form was passed over, so the state may be metastable.", "With 1 tfac, 1 of the surface's own F has gone to a new site, and that state's energy includes this, on which the methods can differ much.", "In the search for the surface with 2 tfac on its In atom and 2 F fewer, the learned potential met a form 1.09 eV below the given one, in which a ligand was no longer bonded to the reacting atom, and which DFT didn't calculate. That form was passed over, so the state may be metastable.", "With 2 tfac, 2 of the surface's own F have gone to new sites, and that state's energy includes this, on which the methods can differ much."], "states": {"about": "All of these are r²SCAN+rVV10's, unless a key names another method. An atom's number is its place in the cell, and a bonded neighbour is any atom within about 1.3 times the sum of the covalent radii. A slab's gap and edges are those of the whole thin slab at its k-points, surface states and underside included, so they aren't the material's own. Those points omit Γ, so they can overstate even the slab's gap, and serve only to compare states. Where a molecule has no bound empty level, its LUMO is a state of its box. The dipole is the whole cell's, and is positive where its positive end is on top. Numbers differ from state to state. Positions are those of the reacting atom, its ligands and their bonded neighbours, or of the atoms around a vacancy, with the vacuum along +z.", "each": [{"state": "the starting surface", "formula": "In₄₈O₆₆F₁₂", "bonded_neighbours_Å": {"In102": "O85 2.11, O86 2.11, O84 2.11, F122 2.22, F123 2.22, F121 2.22"}, "bonds_that_tie_it_to_the_surface_Å": {"In102": [2.11, 2.11, 2.11, 2.22, 2.22, 2.22]}, "bader_charges_e": {"In102": 2.03}, "gap_eV": {"r²SCAN+rVV10": 1.99, "HSE06-D3(BJ)": 2.96}, "band_edges_from_the_vacuum_eV": {"r²SCAN+rVV10": {"highest_filled": -7.25, "lowest_empty": -5.26}, "HSE06-D3(BJ)": {"highest_filled": -7.94, "lowest_empty": -4.98}}, "dipole_e_Å": 0.04, "positions_Å": "O84 15.99 0.97 12.30; O85 14.33 -1.93 12.30; O86 12.65 0.96 12.30; In102 14.32 0.00 13.16; F121 14.38 1.89 14.32; F122 12.66 -0.89 14.32; F123 15.92 -0.99 14.32"}, {"state": "the surface with 1 tfac on its In atom and 1 F fewer", "formula": "In₄₈C₅H₄O₆₈F₁₄", "other_starts_relaxed_by_dft_lie_higher_by_eV": [0.11, 0.21, 0.21], "bonded_neighbours_Å": {"In102": "O84 2.09, O86 2.10, O85 2.11, O135 2.32, F121 2.20, F122 2.21"}, "bonds_that_tie_it_to_the_surface_Å": {"In102": [2.09, 2.1, 2.11, 2.2, 2.21]}, "ligands'_bonds_to_metal_atoms_Å": ["tfac: O126–In111 2.20, O135–In102 2.32, O135–In111 2.35"], "rise_from_its_starting_place_Å": 0.01, "bader_charges_e": {"In102": 2.01, "O126": -1.23, "O135": -1.27, "sum over the ligands": -0.72}, "gap_eV": {"r²SCAN+rVV10": 2.01, "HSE06-D3(BJ)": 2.98}, "dipole_e_Å": 0.59}, {"state": "the surface with 2 tfac on its In atom and 2 F fewer", "formula": "In₄₈C₁₀H₈O₇₀F₁₆", "other_starts_relaxed_by_dft_lie_higher_by_eV": [0.16, 0.18, 0.35, 0.36, 0.39], "bonded_neighbours_Å": {"In102": "O86 2.08, O85 2.09, O84 2.10, O148 2.26, O134 2.53, F121 2.19"}, "bonds_that_tie_it_to_the_surface_Å": {"In102": [2.08, 2.09, 2.1, 2.19]}, "ligands'_bonds_to_metal_atoms_Å": ["tfac: O125–In111 2.23, O134–In102 2.53, O134–In111 2.28", "tfac: O139–In110 2.16, O148–In102 2.26, O148–In110 2.38"], "rise_from_its_starting_place_Å": 0.08, "bader_charges_e": {"In102": 1.99, "O125": -1.23, "O134": -1.26, "O139": -1.23, "O148": -1.28, "sum over the ligands": -1.49}, "gap_eV": {"r²SCAN+rVV10": 2.05, "HSE06-D3(BJ)": 2.93}, "band_edges_from_the_vacuum_eV": {"r²SCAN+rVV10": {"highest_filled": -6.71, "lowest_empty": -4.66}, "HSE06-D3(BJ)": {"highest_filled": -7.32, "lowest_empty": -4.39}}, "dipole_e_Å": 0.59, "positions_Å": "O84 15.99 0.95 12.32; O85 14.20 -1.84 12.36; O86 12.71 0.96 12.32; In102 14.34 0.05 13.24; In110 15.76 -3.04 13.34; In111 10.91 0.25 13.33; F121 14.37 1.93 14.37; O125 9.48 -0.30 14.96; C126 9.70 -1.10 15.90; C127 8.44 -1.54 16.68; F128 8.35 -0.85 17.83; F129 8.48 -2.85 16.98; F130 7.34 -1.31 15.97; C131 10.92 -1.62 16.33; C132 12.20 -1.37 15.81; C133 13.36 -2.01 16.50; O134 12.45 -0.66 14.76; H135 10.87 -2.29 17.17; H136 14.07 -1.24 16.80; H137 13.87 -2.69 15.81; H138 13.05 -2.57 17.38; O139 16.42 -3.81 15.24; C140 17.05 -3.22 16.14; C141 17.72 -4.17 17.15; F142 16.80 -4.47 18.10; F143 18.77 -3.63 17.78; F144 18.09 -5.31 16.59; C145 17.00 -1.85 16.49; C146 16.33 -0.86 15.81; C147 16.28 0.52 16.38; O148 15.76 -1.04 14.63; H149 17.52 -1.56 17.38; H150 16.59 0.53 17.42; H151 15.27 0.94 16.29; H152 16.95 1.17 15.81"}, {"state": "Htfac", "formula": "C₅H₅O₂F₃", "bonded_neighbours_Å": {"H1": "O11 1.02"}, "bader_charges_e": {"H1": 0.65, "O11": -1.19}}, {"state": "HF", "formula": "HF", "bonded_neighbours_Å": {"H1": "F2 0.92"}, "bader_charges_e": {"H1": 0.72, "F2": -0.72}}, {"state": "the surface without its In atom and 3 F", "formula": "In₄₇O₆₆F₉", "other_starts_relaxed_by_dft_lie_higher_by_eV": [0.38, 0.4, 0.47], "bonded_neighbours_Å": {"O86": "In110 2.06, In61 2.08, In100 2.13", "O85": "In109 2.06, In59 2.08, In101 2.13", "O84": "In108 2.06, In60 2.08, In99 2.13", "F120": "In110 2.12, In101 2.21", "F121": "In109 2.12, In99 2.21", "In110": "O86 2.06, O92 2.15, O89 2.15, O117 2.16, F120 2.12", "In109": "O85 2.06, O91 2.15, O88 2.15, O119 2.16, F121 2.12", "In108": "O84 2.06, O90 2.15, O87 2.15, O118 2.16, F122 2.12"}, "gap_eV": {"r²SCAN+rVV10": 1.71, "HSE06-D3(BJ)": 2.71}, "dipole_e_Å": 0.43, "positions_Å": "O84 16.06 0.93 12.23; O85 14.26 -1.97 12.23; O86 12.65 1.04 12.23; In108 16.14 2.71 13.27; In109 15.75 -2.93 13.27; In110 11.07 0.22 13.27; F120 12.13 -1.15 14.48; F121 16.41 -1.32 14.48"}, {"state": "InF(tfac)₂", "formula": "InC₁₀H₈O₄F₇", "bonded_neighbours_Å": {"In1": "F2 1.95, O17 2.11, O3 2.11, O12 2.13, O26 2.13"}, "bader_charges_e": {"In1": 2.07, "F2": -0.73, "O3": -1.21, "O12": -1.22, "O17": -1.21, "O26": -1.22}, "homo_lumo_gap_eV": {"r²SCAN+rVV10": 3.65, "HSE06-D3(BJ)": 4.49}, "positions_Å": "In1 10.03 11.50 9.51; F2 9.22 12.30 11.09; O3 12.07 11.89 9.13; C4 12.53 12.84 8.43; C5 14.07 12.88 8.45; F6 14.50 13.04 9.71; F7 14.56 11.72 7.99; F8 14.58 13.87 7.71; C9 11.86 13.78 7.67; C10 10.45 13.85 7.54; C11 9.84 14.92 6.70; O12 9.64 13.05 8.10; H13 12.45 14.51 7.14; H14 10.58 15.47 6.12; H15 9.30 15.61 7.35; H16 9.10 14.47 6.03; O17 8.82 10.29 8.27; C18 8.67 9.03 8.37; C19 7.65 8.50 7.36; F20 7.48 7.17 7.43; F21 8.03 8.80 6.11; F22 6.45 9.07 7.57; C23 9.30 8.13 9.21; C24 10.28 8.49 10.17; C25 10.88 7.43 11.03; O26 10.70 9.67 10.37; H27 9.03 7.09 9.13; H28 10.58 6.43 10.74; H29 10.59 7.61 12.06; H30 11.97 7.51 10.99"}, {"state": "InF₃", "formula": "InF₃", "bonded_neighbours_Å": {"In1": "F4 1.92, F3 1.92, F2 1.92"}, "bader_charges_e": {"In1": 2.05, "F4": -0.68}}]}, "run_times": ["r²SCAN+rVV10 relaxation in our DFT code, with the learned potential PET-MAD choosing the steps, 19 runs (122 to 152 atoms): 87 to 1,525 s each on 16 vCPUs (AMD EPYC, AMD EPYC 9755, Intel Xeon).", "r²SCAN+rVV10 single point in our DFT code, with a search for lower electronic states, 19 runs (122 to 152 atoms): 194 to 801 s each on 16 vCPUs (AMD EPYC, AMD EPYC 9755, Intel Xeon, Intel Xeon 6975P-C).", "search for low forms with the learned potential PET-MAD and D3(BJ), 7 runs (122 to 152 atoms): 2,041 to 4,420 s each on 16 vCPUs (AMD EPYC, Intel Xeon).", "search for low forms with the learned potential PET-MAD and D3(BJ) (126 atoms): 1,986 s on 32 vCPUs (AMD EPYC).", "rev-vdW-DF2 single point in our DFT code, with a search for lower electronic states, 5 runs (122 to 152 atoms): 163 to 219 s each on 16 vCPUs (AMD EPYC).", "RPBE single point in our DFT code, with a search for lower electronic states, 5 runs (122 to 152 atoms): 143 to 199 s each on 16 vCPUs (AMD EPYC).", "HSE06-D3(BJ) single point in our DFT code, with a search for lower electronic states, 2 runs (122 to 126 atoms): 30 to 31 s each on one H200.", "ωB97M-V single point in our DFT code, with a search for lower electronic states, 2 runs (122 to 126 atoms): 99 to 112 s each on one H200.", "HSE06-D3(BJ) single point in our DFT code, with a search for lower electronic states, 3 runs (122 to 152 atoms): 34 to 45 s each on one H100.", "ωB97M-V single point in our DFT code, with a search for lower electronic states, 3 runs (122 to 152 atoms): 114 to 147 s each on one H100.", "search for a molecule's low forms with the learned potential OrbMol-v2, 4 runs (2 to 30 atoms): 16 to 210 s each on 8 vCPUs (AMD EPYC).", "r²SCAN+rVV10 relaxation of a molecule in our DFT code, with the learned potential OrbMol-v2 choosing the steps, 4 runs (2 to 30 atoms): 12 to 63 s each on 16 vCPUs (AMD EPYC).", "r²SCAN+rVV10 single point of a molecule in our DFT code, with a search for lower electronic states, 2 runs (15 to 30 atoms): 43 to 54 s each on 16 vCPUs (AMD EPYC).", "rev-vdW-DF2 single point of a molecule in our DFT code, with a search for lower electronic states, 2 runs (15 to 30 atoms): 20 to 43 s each on 16 vCPUs (AMD EPYC).", "RPBE single point of a molecule in our DFT code, with a search for lower electronic states, 2 runs (15 to 30 atoms): 10 to 73 s each on 16 vCPUs (AMD EPYC, Intel Xeon).", "HSE06-D3(BJ) single point of a molecule in our DFT code, with a search for lower electronic states (15 atoms): 19 s on one H200.", "ωB97M-V single point of a molecule in our DFT code, with a search for lower electronic states (15 atoms): 22 s on one H200.", "r²SCAN+rVV10 single point of a molecule in our DFT code, with a search for lower electronic states, 2 runs (2 to 4 atoms): 32 to 34 s each on 8 vCPUs (AMD EPYC).", "rev-vdW-DF2 single point of a molecule in our DFT code, with a search for lower electronic states, 2 runs (2 to 4 atoms): 18 to 21 s each on 8 vCPUs (AMD EPYC).", "RPBE single point of a molecule in our DFT code, with a search for lower electronic states, 2 runs (2 to 4 atoms): 9 to 11 s each on 8 vCPUs (AMD EPYC).", "HSE06-D3(BJ) single point of a molecule in our DFT code, with a search for lower electronic states, 2 runs (2 to 4 atoms): 19 to 23 s each on 8 vCPUs (AMD EPYC).", "ωB97M-V single point of a molecule in our DFT code, with a search for lower electronic states, 2 runs (2 to 4 atoms): 58 to 66 s each on 8 vCPUs (AMD EPYC).", "HSE06-D3(BJ) single point of a molecule in our DFT code, with a search for lower electronic states (30 atoms): 125 s on 16 vCPUs (AMD EPYC).", "a run of our DFT code that needed more memory (30 atoms): 173 s on 16 vCPUs (AMD EPYC).", "ωB97M-V single point of a molecule in our DFT code, with a search for lower electronic states (30 atoms): 33 s on one H100."]}